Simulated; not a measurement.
{"stack_from_the_bottom_up": "NiSi(010) | 4 atomic planes of Ti(0001) | NiSi(010)", "subject": "The electrical resistance and the adhesion of a thin crystalline layer between two conductors, as at the floor of a via in a chip's wiring.", "series": ["Conductors on both sides of 4 atomic planes of Ti(0001) (what changes is the conductor, and with it the match of the lattices)", "NiSi(010) | 4 atomic planes of Ti(0001) | another conductor (what changes is that conductor, and with it the match of the lattices)", "Liners between two crystals of NiSi(010) (what changes is the liner, which is one sheet, a film of about 1 nm, or a few such films)"], "method": {"structure": "Plane-wave PAW r²SCAN in our DFT code, at 0 K, with a smooth cutoff centred on 480 eV and no spin–orbit coupling. The slab has 72 atoms and 29 Å², with vacuum beyond it and a dipole correction. Its crystals share one plane lattice, at which each bulk was relaxed along the normal. Each lead's outer planes keep that bulk's spacing, and the upper ones move as one block. The rest was relaxed with 28 k-points in the plane and 0.2 eV of Gaussian smearing, with spin. The candidate forms were ranked without spin, and only the lowest few were tried with it.", "search": "The learned potentials PET-MAD-XS and PET-MAD proposed forms, in 585 relaxations and short anneals. Those varied each crystal's translation and twin, and the number of each lead's atoms at its face (by whole formula units), which come from or go to its bulk. 2 of 2 independent searches ended within 0.01 J/m² of PET-MAD's lowest. r²SCAN relaxed 4 forms, and the lowest that kept both leads' crystals whole is given. The faces, their terminations and orientation, and the repeat were chosen, and not searched. The interfaces were kept sharp, so mixing and reaction weren't tried.", "resistance": "Landauer transmission at zero bias between two semi-infinite perfect crystals, from plane-wave PAW DFT in our DFT code, in r²SCAN, PBEsol and LDA, all on one structure. The junction's potential comes from a slab of 120 atoms, with about 15 Å or more of each crystal, k-points that span 38 Å or more, a Gaussian smearing of 0.1 eV and no search for lower electronic states. Each crystal's potential comes from a bulk run of its own. The plane waves fade out smoothly around 480 eV in r²SCAN, 360 eV in PBEsol and 480 eV in LDA. The conductance per area, G, is averaged over the electrons' energies at 300 K, with the atoms at rest, and is summed over 146 inequivalent k-points in r²SCAN, on a fixed mesh of 18×16. With G₁ and G₂ the perfect crystals' ballistic conductances, the specific resistance is 1/G − (1/G₁ + 1/G₂)/2, a formula that takes the arriving electrons' directions to be randomised. G is both spins' sum, as if they mixed freely in the crystals. 1 fΩ m² is 10⁻¹⁵ Ω m².", "adhesion": "The work of adhesion parts two materials. A bare lead is left with a perfect, pure face, for which any atoms come from or go to its bulk, and a film stays on its other side. The stack has the same layers from both ends, so only its upper side was parted. Each half keeps the stack's plane lattice, and was shaken and relaxed by r²SCAN, with no search for reconstructions. The energies are single points with 56 k-points and 0.15 eV of smearing, extrapolated to none, each with a search for lower electronic states, which tries other magnetic orders in r²SCAN only. PBEsol and RPBE use r²SCAN's structures, scaled evenly to their own mean volume of the two leads."}, "checks_and_errors": {"resistance": "This method missed its lab check. On sharp joins of 27 pairs of elemental metals, the main method differed from the resistances measured in cold, mostly sputtered multilayers by a factor of 1.8 on average, with 16 too high, and several off by over threefold. A magnet counted by a quarter of the sum of its two spins' resistances. Without the 4 pairs that mix most in those samples the mean factor was 1.6. Where two pairs' measurements differ by over 75%, it ordered them rightly 83% of the time. Through a layer of h-BN it was many orders of magnitude under the one measurement, whose transferred sheet may not have been in clean contact. We found no usable measurement for a conducting liner, a residue or a compound's join. As a second code, SIESTA with TBtrans repeated 88 of our smaller junctions in PBEsol, on the same structures and by the same formula. Of those, 53 had a liner or residue, and 81 were drawn at random. It gave no result on 2 more. It hadn't finished 2 more. Our DFT code's whole resistance differed from SIESTA's by a median 1.9%, and by at most 17%.", "adhesion": "Works of adhesion missed our lab check, on 12 similar pairs, nearly all with Cu. Clean cells at 0 K differed from the measurements, most of which were made hot, by 99% of their size on average (10 too high).", "our_tests_of_these_stacks": "In 12 stacks, longer leads with refined k-points moved the resistance by under 4%, but by 9% through graphene. In eight, denser k-points moved the work by under 1%. Relaxing 4 Å more of each lead moved the work by up to 3%, and the resistance by up to 4% in six joins and by 5, 9 and 21% through three crystalline films. In 11 such stacks drawn at random, a search of twice the effort from another seed found a form over 0.01 J/m² lower once, by 0.08 J/m². The match matters more: Mo(001) | TiN(001) | Mo(001) had about three times the resistance and twice the adhesion with Mo[100] along TiN[110], atom for atom, as with their cube axes aligned, at 8:9 cells. ", "limits": "The film has no vacancies or grain boundaries, and its atoms are at rest, so it lacks a real film's own resistivity, and its resistance needn't rise with its thickness. A real liner is often amorphous, off its formula or oxidised. A small repeat has no widely spaced misfit dislocations, and fixes the crystals' orientation and strain."}, "layers_in_r²SCAN": {"lower NiSi": {"crystal": "MnP type", "axes_of_its_indices_A": [5.1, 3.3, 5.6], "surface_cells": 1, "principal_strains_in_the_plane_percent": [1.8, -0.2], "strain_along_the_normal_percent": -1.0}, "Ti": {"crystal": "hcp", "surface_cells": 4, "principal_strains_in_the_plane_percent": [0.3, -3.4], "height_from_its_lowest_atom_to_its_highest_A": 8.44, "mean_and_largest_distance_of_an_atom_from_its_crystal's_site_A": [0.92, 1.21], "least_angle_between_its_closest_rows_and_those_of_the_crystal_below_deg": 13}, "upper NiSi": {"crystal": "MnP type", "axes_of_its_indices_A": [5.1, 3.3, 5.6], "surface_cells": 1, "principal_strains_in_the_plane_percent": [1.8, -0.2], "strain_along_the_normal_percent": -1.0, "least_angle_between_its_closest_rows_and_those_of_the_crystal_below_deg": 13}, "atoms_added_to_the_lower_and_the_upper_lead's_perfect_face": [0, 0]}, "resistance": {"by_method": {"r²SCAN": {"specific_resistance_fOhm_m2": 5.54, "conductance_per_fOhm_m2": 0.1378, "perfect_crystal's_ballistic_conductance_per_fOhm_m2": 0.583, "percent_of_channels_reflected": 76.4, "specific_resistance_by_spin_fOhm_m2": {"up": 11.1, "down": 11.2}, "change_in_the_resistance_on_every_other_k_point_percent": 5.8}, "PBEsol": {"specific_resistance_fOhm_m2": 3.32, "conductance_per_fOhm_m2": 0.1997, "perfect_crystal's_ballistic_conductance_per_fOhm_m2": 0.592, "percent_of_channels_reflected": 66.3, "specific_resistance_by_spin_fOhm_m2": {"up": 6.62, "down": 6.62}, "change_in_the_resistance_on_every_other_k_point_percent": 3.5}, "LDA": {"specific_resistance_fOhm_m2": 3.19, "conductance_per_fOhm_m2": 0.2052, "perfect_crystal's_ballistic_conductance_per_fOhm_m2": 0.595, "percent_of_channels_reflected": 65.5, "specific_resistance_by_spin_fOhm_m2": {"up": 6.38, "down": 6.38}, "change_in_the_resistance_on_every_other_k_point_percent": 1.8}}, "range_across_methods_as_percent_of_their_mean": 58.5, "what_it_adds_to_a_via_of_10_by_10_nm_in_r²SCAN_ohm": 55.4, "spin": "r²SCAN's resistance is with spin, and with moments of up to 0.8 μB at or near the film. Without spin the same structure has 4.08 fΩ m² (26% less). PBEsol and LDA lost those moments, which may be an artefact of r²SCAN, so the value without spin is the one to compare across methods.", "r²SCAN_without_spin": {"specific_resistance_fOhm_m2": 4.08, "conductance_per_fOhm_m2": 0.1721, "perfect_crystal's_ballistic_conductance_per_fOhm_m2": 0.576, "percent_of_channels_reflected": 70.1, "program's_estimate_of_the_k_sum's_error_in_the_conductance_percent": 1.0}}, "adhesion": {"Ti | upper NiSi": {"work_of_adhesion_J_m2": {"r²SCAN": 4.53, "PBEsol": 4.71, "RPBE": 3.87}, "work_functions_of_the_parted_faces_in_r²SCAN_eV": {"lower half": 3.66, "upper half": 4.8}}}, "with_copper_for_comparison": {"Cu(111) | 4 atomic planes of Ti(0001) | Cu(111)": {"specific_resistance_fOhm_m2": {"r²SCAN": 4.98, "PBEsol": 4.11, "LAK": 5.56}, "work_of_adhesion_J_m2": {"r²SCAN": 3.36, "PBEsol": 3.64, "RPBE": 2.73}}}, "bonds_and_charges_in_r²SCAN": {"lower NiSi | Ti": {"spacing_of_the_two_first_layers_A": 1.85, "their_ranges_of_heights_A": [0.02, 1.1], "pairs_of_the_two_materials": {"Si-Ti": {"shortest_A": 2.45, "within_3.07_A": {"per_nm2": 20.7, "mean_A": 2.56}}, "Ni-Ti": {"shortest_A": 2.45, "within_3.3_A": {"per_nm2": 34.6, "mean_A": 2.82}}}, "atoms_at_the_interface": {"lower NiSi": {"Si": {"atoms": 2, "mean_hirshfeld_moment_muB": 0.0}, "Ni": {"atoms": 2, "mean_hirshfeld_moment_muB": 0.0}}, "Ti": {"Ti": {"atoms": 4, "mean_hirshfeld_moment_muB": 0.01}}}}, "Ti | upper NiSi": {"spacing_of_the_two_first_layers_A": 1.85, "their_ranges_of_heights_A": [1.1, 0.02], "pairs_of_the_two_materials": {"Ti-Si": {"shortest_A": 2.45, "within_3.07_A": {"per_nm2": 20.7, "mean_A": 2.56}}, "Ti-Ni": {"shortest_A": 2.45, "within_3.3_A": {"per_nm2": 34.6, "mean_A": 2.82}}}, "atoms_at_the_interface": {"Ti": {"Ti": {"atoms": 4, "mean_hirshfeld_moment_muB": 0.01}}, "upper NiSi": {"Si": {"atoms": 2, "mean_hirshfeld_moment_muB": 0.0}, "Ni": {"atoms": 2, "mean_hirshfeld_moment_muB": 0.0}}}}, "the leads' deeper relaxed planes": {"lower NiSi": {"Si": {"atoms": 6, "mean_hirshfeld_moment_muB": 0.0}, "Ni": {"atoms": 6, "mean_hirshfeld_moment_muB": 0.0}}, "upper NiSi": {"Si": {"atoms": 6, "mean_hirshfeld_moment_muB": 0.0}, "Ni": {"atoms": 6, "mean_hirshfeld_moment_muB": 0.0}}}}, "notes": ["The Ti is partly rebuilt, with its atoms 0.9 Å from its crystal's sites on average, and up to 1.2 Å.", "In PBEsol and LDA: some or all of the moments that the run started with faded.", "The largest moment between the leads is 0.8 μB in r²SCAN, 0.0 μB in PBEsol and 0.0 μB in LDA.", "r²SCAN found moments of up to 0.8 μB in the stack and 1.3 μB in the lower half, counting the slab's far faces.", "RPBE found moments of up to 0.4 μB in the stack and 1.0 μB in the lower half, counting the slab's far faces.", "PBEsol found moments of up to 0.5 μB in the lower half, counting the slab's far faces."], "structure": {"about": "The relaxed slab. Its first 12 atoms and its next 12 are perfect crystal, which the lower and the upper lead continue.", "cell_A": [[5.1022, 0.0, 0.0], [0.0, 5.6705, 0.0], [0.0, 0.0, 45.0]], "atoms_A": [["Si", 0.957, 1.31, 9.811], ["Si", 3.508, 5.054, 9.811], ["Ni", 0.075, 3.519, 9.811], ["Ni", 2.626, 2.844, 9.811], ["Si", 1.673, 4.145, 8.155], ["Si", 4.224, 2.218, 8.155], ["Ni", 2.554, 0.684, 8.155], ["Ni", 0.003, 0.009, 8.155], ["Si", 0.957, 1.31, 6.5], ["Si", 3.508, 5.054, 6.5], ["Ni", 0.075, 3.519, 6.5], ["Ni", 2.626, 2.844, 6.5], ["Ni", 1.213, 0.022, 33.94], ["Ni", 3.764, 0.697, 33.94], ["Si", 0.331, 2.232, 33.94], ["Si", 2.882, 4.158, 33.94], ["Ni", 3.836, 2.857, 35.595], ["Ni", 1.285, 3.533, 35.595], ["Si", 4.718, 5.067, 35.595], ["Si", 2.167, 1.323, 35.595], ["Ni", 1.213, 0.022, 37.251], ["Ni", 3.764, 0.697, 37.251], ["Si", 0.331, 2.232, 37.251], ["Si", 2.882, 4.158, 37.251], ["Si", 1.026, 1.448, 16.348], ["Si", 3.578, 4.919, 16.348], ["Ni", 0.056, 3.42, 16.37], ["Ni", 2.609, 2.944, 16.371], ["Si", 1.651, 4.154, 14.741], ["Si", 4.202, 2.21, 14.739], ["Ni", 2.557, 0.686, 14.824], ["Ni", 0.006, 0.008, 14.823], ["Si", 0.962, 1.295, 13.133], ["Si", 3.513, 5.069, 13.135], ["Ni", 0.069, 3.517, 13.086], ["Ni", 2.619, 2.847, 13.087], ["Si", 1.672, 4.157, 11.453], ["Si", 4.223, 2.206, 11.454], ["Ni", 2.545, 0.681, 11.462], ["Ni", 5.096, 0.011, 11.462], ["Ti", 3.769, 3.95, 18.758], ["Ti", 1.33, 5.065, 17.657], ["Ti", 3.884, 1.3, 17.667], ["Ti", 1.217, 2.426, 18.759], ["Ti", 0.495, 5.367, 20.203], ["Ti", 3.048, 1.015, 20.216], ["Ti", 4.975, 2.657, 21.165], ["Ti", 2.421, 3.729, 21.159], ["Ti", 3.964, 5.482, 22.59], ["Ti", 1.41, 0.884, 22.585], ["Ti", 3.337, 2.526, 23.534], ["Ti", 0.788, 3.845, 23.547], ["Ti", 5.057, 4.147, 26.093], ["Ti", 2.617, 5.261, 24.992], ["Ti", 0.066, 1.115, 24.99], ["Ti", 2.502, 2.241, 26.083], ["Si", 0.259, 2.093, 27.402], ["Si", 2.809, 4.293, 27.402], ["Ni", 1.229, 0.122, 27.38], ["Ni", 3.778, 0.598, 27.379], ["Si", 4.736, 5.058, 29.009], ["Si", 2.185, 1.332, 29.011], ["Ni", 3.83, 2.856, 28.926], ["Ni", 1.279, 3.534, 28.927], ["Si", 0.324, 2.246, 30.617], ["Si", 2.875, 4.143, 30.616], ["Ni", 1.217, 0.024, 30.664], ["Ni", 3.769, 0.694, 30.663], ["Si", 4.717, 5.055, 32.297], ["Si", 2.166, 1.335, 32.297], ["Ni", 3.844, 2.86, 32.288], ["Ni", 1.293, 3.53, 32.288]]}, "run_times": ["r²SCAN relaxation of a bulk crystal, in our DFT code, 2 runs (2 to 8 atoms): 11 to 23 s each on 16 vCPUs (AMD EPYC).", "r²SCAN relaxation of the bulk crystals on their common plane lattice, in our DFT code (8 atoms): 87 s on 16 vCPUs (Intel Xeon 6975P-C).", "search for the stack's forms with the learned potentials PET-MAD-XS and PET-MAD, 2 runs (72 atoms): 680 to 765 s each on 16 vCPUs (AMD EPYC, Intel Xeon).", "r²SCAN relaxation of the stack, in our DFT code, 5 runs (72 atoms): 459 to 849 s each on 16 vCPUs (Intel Xeon, Intel Xeon 6975P-C).", "r²SCAN single point, in our DFT code, in which at least one calculation stopped for want of memory: 3,744 s on 16 vCPUs (Intel Xeon).", "r²SCAN single point, in our DFT code (72 atoms): 6,696 s on 32 vCPUs (Intel Xeon).", "r²SCAN single point, in our DFT code, 4 runs (28 to 72 atoms): 178 to 3,639 s each on 16 vCPUs (AMD EPYC, Intel Xeon).", "r²SCAN relaxation of one of the parted halves, in our DFT code, 3 runs (28 to 44 atoms): 41 to 2,316 s each on 16 vCPUs (AMD EPYC, Intel Xeon).", "PBEsol relaxation of a bulk crystal, in our DFT code (8 atoms): 32 s on 16 vCPUs (AMD EPYC).", "PBEsol single point, in our DFT code, 3 runs (28 to 72 atoms): 159 to 556 s each on 16 vCPUs (AMD EPYC, Intel Xeon).", "RPBE relaxation of a bulk crystal, in our DFT code (8 atoms): 24 s on 16 vCPUs (AMD EPYC).", "RPBE single point, in our DFT code, 3 runs (28 to 72 atoms): 217 to 572 s each on 16 vCPUs (Intel Xeon).", "r²SCAN transmission in our DFT code, 3 runs (120 atoms): 51 to 134 s each on one H100.", "PBEsol transmission in our DFT code (120 atoms): 67 s on one H100.", "LDA transmission in our DFT code (120 atoms): 72 s on one H100."]}